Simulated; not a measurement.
{"step": "SiHBr3* → SiHBr2* + Br*", "face": "ScSi(010)", "about": "Part of a network of reactions for the thermal atomic layer deposition of ScSi on itself. The slab was cut from the crystal at rev-vdW-DF2's lattice (a = 3.975, b = 9.870, c = 3.658 Å), and is 7.6 Å thick, with its lowest 50% of atoms held and Sc and Si outermost. In rev-vdW-DF2 it had the lowest surface energy of 26 endings of 9 low-index faces that aren't polar, each in its smallest cell, at chemical potentials midway between those of the film's equilibria with its two neighbouring solids. In rev-vdW-DF2's tests of this slab with Cl, CO and an adatom, a finer k-mesh than the energies' moved an energy of adsorption by up to 0.01 eV (0.6%), a wider cell (where the site was the same) by 0.007 eV (0.3%), and more held layers by 0.02 eV (1.1%), where the percentages are of those energies' mean size. Its low work function can bring the program's warning of density in the vacuum, but 7.5 Å more vacuum moved the energies of HN(CH₃)₂, CH₃ and Br by at most 0.001 eV (0.1% of their binding).", "method": "Plane-wave PAW DFT in our DFT code. rev-vdW-DF2 made the structures and vibrations, from starts that learned potentials proposed, and r²SCAN+rVV10, optB88-vdW and RPBE are single points on those structures. optB88-vdW is close kin to rev-vdW-DF2, so their agreement shows little, and RPBE has no dispersion, so it binds large fragments too weakly. A star marks what is adsorbed. Each fragment is alone in its cell on a clean face, where a film that grows is crowded and rough. Energies are electronic, with no zero-point energy unless they say so. The slab is Sc32Si32, with its lowest 32 atoms held, in a cell of 1.16 nm² by 27.5 Å, with a dipole correction. Its k-mesh is 2×2 shifted for structures and 3×3 for energies, which are extrapolated from a Gaussian smearing of 0.2 eV. Each energy had a search for lower electronic states. rev-vdW-DF2's also tested for a magnet, and the other methods have spin only where it found one. Wavenumbers are with the slab held still, so by the reduced mass the stretch of a bond to one of its atoms is too low, by up to about half where that atom is much the lighter. Reactants and products are each at their lowest found, and apart, from runs that aren't among those timed here. For a metal complex that any cycle doses, a whole silane, H2, O2, O3 and N2O, that is only among the forms in which it lands from the gas. Free molecules and solids were relaxed in rev-vdW-DF2 too, in cells and meshes of their own, and each method has one cutoff for them and the slab. Atoms count as bonded within 1.22 times the sum of their covalent radii plus 0.1 Å, and hollows of different stacking aren't told apart.", "search": "The learned potential PET-MAD began 18 scans and 40 guesses with the bonds half made, and refined the lowest, which it also tried at 24 other places. Another learned potential climbed from 32 copies of the lowest tops. DFT tried 3 of the lowest paths, and a lower one may exist. Moves between sites and conformers are taken to be faster than the step. One calculator jumped between all these structures, which is the likely cause of any warning on its trajectory's energy.", "known_errors": ["Against 15 barriers of small molecules on Ru, Rh, Ir and NiAl, derived from measurements (three are those of functionals that match molecular beams, one of them RPBE), the mean absolute error was 0.41 eV (46% of the mean size) in rev-vdW-DF2, 0.50 (55%) in r²SCAN+rVV10, 0.35 (39%) in optB88-vdW and 0.16 (18%) in RPBE. On average rev-vdW-DF2 put the 7 from the gas 0.56 eV (77%) too low, the 5 splittings on the surface 0.29 eV (31%) too low and the 3 recombinations 0.28 eV (22%) too high. In rev-vdW-DF2, 29 differences between them of over 0.2 eV (0.87 on average) were 58% off, and 86% had the right sign. So rev-vdW-DF2 missed our pass mark (0.2 eV and 25%, with differences under 50% off and 85% right in sign). RPBE met it. Trends between faces are barely tested. No measured case had a halogen, a precursor or a large ligand, or was on Mo or a silicide.", "A random 162 steps were searched again on PET-MAD alone, about three times as hard and from another seed. In rev-vdW-DF2 its top was over 0.1 eV lower (about 14% of a typical barrier) in 24, and that much higher in 11. Only 10 of the lower ones were converged saddles that lead to the products, and those were at most 0.5 eV lower.", "As a test of the program alone, VASP made r²SCAN+rVV10 single points on the same structures for 1099 steps of smaller fragments without spin. Its barriers differed from our DFT code's by a mean 0.004 eV (0.6% of their mean size), and by at most 0.03."], "outcome": "On the lowest proposed path DFT found no saddle, and its start relaxed straight to the products. The top is no stationary point: DFT relaxed it with its reacting coordinates held where PET-MAD's path was highest, and with springs on any other bond within the adsorbate that was about to part. Its distances from the slab were held too, as a first relaxation slid away from that point or was otherwise unsound.", "in_rev-vdW-DF2": {"apart": {"Br*": "Br to 2 Sc", "SiHBr2*": "Si to 2 Sc and 1 Si; H to 1 Sc; Br to 2 Sc"}, "along_the_path": {"top": {"eV_against_the_top_on_the_structures_mesh": 0.0, "parting_Si2–Br5_Å": 2.29, "bonded": "Br to 1 Sc; H to 1 Sc"}, "after": {"eV_against_the_top_on_the_structures_mesh": -2.71, "parting_Si2–Br5_Å": 3.68, "bonded": "Br to 1 Sc; H to 1 Sc; Br to 2 Sc (×2)"}}, "at_the_top": {"bonds_to_the_slab_Å": {"Br1–Sc(s)": [2.78], "H3–Sc(s)": [2.21]}, "own_bonds_Å": {"Br1–Si2": 2.33, "Si2–H3": 1.53, "Si2–Br4": 2.29, "Si2–Br5": 2.29}, "bader_charge_e": -0.53, "bader_charges_e": {"Br1": -0.66, "Si2": 2.04, "H3": -0.68, "Br4": -0.62, "Br5": -0.62}, "work_function_eV": {"clean": 2.93, "with_it": 3.76}, "d_band_centre_of_the_bonded_atoms_when_clean_eV": 1.38, "largest_move_of_a_slab_atom_Å": 0.07, "wavenumbers_cm-1": "13i 8 15 24 30 53 61 78 98 252 346 371 517 545 1849", "structure_Å": "Br1 0.00 0.00 2.85; Si2 1.52 1.66 3.46; H3 2.04 2.18 2.11; Br4 3.29 0.83 4.64; Br5 0.54 3.40 4.57; Sc(s) 0.04 0.09 0.07; Sc(s) 2.50 2.77 0.04"}}, "notes": ["SiHBr3* has no energy, as it relaxed to SiHBr2* + Br*."], "doubts": ["Some of these results are doubtful; see the notes after them."], "notes_on_the_results": {"doubts": ["On PET-MAD the molecule broke as it landed in 90 of 112 tries, so it probably also has a faster way to split than this one."]}, "run_times": ["a search for a fragment's poses with the learned potential PET-MAD (69 atoms): 747 s on 16 vCPUs (Intel Xeon).", "a search for a step's saddles with the learned potential PET-MAD (69 atoms): 1,793 s on 16 vCPUs (Intel Xeon).", "rev-vdW-DF2 search for a saddle and its ends in our DFT code, with the learned potential PET-MAD choosing the steps, 2 runs (69 atoms): 384 to 5,420 s each on 16 vCPUs (Intel Xeon).", "rev-vdW-DF2 relaxation of a slab in our DFT code (64 atoms): 66 s on 16 vCPUs (Intel Xeon).", "rev-vdW-DF2 single point on a slab in our DFT code, with a search for lower electronic states, 3 runs (64 to 69 atoms): 44 to 529 s each on 16 vCPUs (Intel Xeon).", "r²SCAN+rVV10 single point on a slab in our DFT code, with a search for lower electronic states, 2 runs (64 to 69 atoms): 217 to 309 s each on 16 vCPUs (Intel Xeon).", "optB88-vdW single point on a slab in our DFT code, with a search for lower electronic states, 2 runs (64 to 69 atoms): 57 to 86 s each on 16 vCPUs (Intel Xeon).", "RPBE single point on a slab in our DFT code, with a search for lower electronic states, 2 runs (64 to 69 atoms): 38 to 91 s each on 16 vCPUs (AMD EPYC, Intel Xeon).", "searches for saddles and their ends with a learned potential, and not DFT (69 atoms): 14 s on one shared H100.", "rev-vdW-DF2 relaxation of a held top in our DFT code, with the learned potential PET-MAD choosing the steps (69 atoms): 63 s on 16 vCPUs (AMD EPYC).", "rev-vdW-DF2 force constants of an adsorbate by finite differences in our DFT code (69 atoms): 1,001 s on 16 vCPUs (Intel Xeon)."]}